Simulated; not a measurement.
{"formula": "La3NSe3", "space_group": "C2/m", "property": "orbital make-up of the electronic states", "method": {"name": "r²SCAN+rVV10, with Löwdin's projections of the states", "program": "our DFT code", "known_error": "In our tests on 61 crystals, our DFT code and VASP agreed within 0.05 eV on a centre and 1 point on a share nine times in ten, but another choice of orbitals often changes a share by 10 to 60% of itself, and typically moves a centre by 0.1 eV, or by 0.3 for an early metal's d and 0.7 for a metal's p."}, "notes": ["Our DFT code projects the states on free atoms' orbitals, made orthogonal by Löwdin's method, and our own script averages over energy, so counts and shares are approximate.", "A shell's centre is the mean energy of the middle 80% of its filled states, over all its element's atoms, and its marks are the means around their 10% and 90% points. Its count includes its share of the bonds, so a formally empty shell has one too.", "What a shell has below the lowest energy that is counted, as in the 2s bands of N, O and F, is left out, so its count can be short.", "Energies are from the valence-band top, and states are counted down to −12 eV. A shell may have gaps between its marks, so its centre is a mean and needn't be a level. Weight in a distant band can pull a mark far out, and the centre too.", "The shares of the highest filled and the lowest empty state are means over any states that are degenerate with them. Those within 0.3 eV can differ, since a flatter band nearby can outweigh that state.", "The rest of the states lies in shells that aren't named, such as most elements' outer s, or in no orbital, as between the atoms. Most metals' empty p shells aren't projected on, so their neighbours' counts and shares take in part of that weight.", "The d shell of La is wide enough to take in part of the neighbours' states, so its weight in the filled states can be too high.", "The f shell of La is empty in the free atom, so its count is mixed in from other states, and its weight in the filled states depends much on the projection.", "r²SCAN puts the empty f levels of La too low, so their share of the lowest empty states can be too high.", "These states are calculated without spin–orbit coupling, which would split Se 4p.", "The remaining notes are on the crystal's structure and ground state.", "The gap in r²SCAN+rVV10 is typically 20 to 30% too narrow, by our tests."], "caution": "The crystal's structure or ground state is in some doubt; see the notes after the results.", "values": {"filled_shells": {"La 5d": {"electrons_per_atom": 1.6, "centre_eV": -2.39, "lower_mark_eV": -7.2, "upper_mark_eV": -1.2}, "La 4f": {"electrons_per_atom": 0.2, "centre_eV": -1.53, "lower_mark_eV": -4.3, "upper_mark_eV": -0.5}, "N 2p": {"electrons_per_atom": 3.8, "centre_eV": -1.86, "lower_mark_eV": -3.0, "upper_mark_eV": -0.9}, "Se 4p": {"electrons_per_atom": 4.6, "centre_eV": -2.04, "lower_mark_eV": -3.2, "upper_mark_eV": -0.8}}, "shares_within_0.3_eV_of_the_valence_band_top_percent": {"Se 4p": 71, "La 5d": 9, "N 2p": 8, "La 4f": 6, "the rest": 6}, "shares_within_0.3_eV_of_the_conduction_band_bottom_percent": {"La 5d": 71, "La 4f": 14, "Se 4p": 5, "N 2p": 2, "the rest": 7}, "shares_of_the_highest_filled_state_percent": {"Se 4p": 63, "N 2p": 14, "La 5d": 9, "La 4f": 8, "the rest": 6}, "shares_of_the_lowest_empty_state_percent": {"La 5d": 76, "La 4f": 10, "Se 4p": 6, "N 2p": 1, "the rest": 8}}, "structure": {"cell": {"a": 8.325, "b": 12.501, "c": 7.45, "beta": 100.78}, "sites": [["La", "4i", 0.1043, 0, 0.3189], ["La", "8j", 0.1936, 0.3507, 0.2241], ["N", "4i", 0.179, 0, 0.6478], ["Se", "4g", 0, 0.1651, 0], ["Se", "4h", 0, 0.2426, 0.5], ["Se", "4i", 0.3933, 0, 0.1544]], "relaxed_in": "r²SCAN+rVV10", "starting_structure": "a calculated one from the Alexandria database"}, "ground_state": {"method": "r²SCAN+rVV10", "program": "our DFT code", "energy_above_hull_meV_per_atom": 65, "magnetic_order": "none"}, "notes_on_the_results": {"notes": ["The remaining notes are on the crystal's structure and ground state.", "The crystal lies 65 meV per atom above another structure of this formula, one built by analogy with a form of Pr₃NSe₃, in space group Pnma."]}, "run_times": {"this_property": ["Our DFT code, r²SCAN+rVV10 single point with density of states (14 atoms, 4×4×4 k-mesh, 8×8×8 k-mesh for the density of states): 45 s on 16 vCPUs (AMD EPYC)."]}}